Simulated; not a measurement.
{"formula": "Ca3MgU2N6", "space_group": "C2/m", "property": "relaxed structure and formation energy", "method": {"name": "r²SCAN", "program": "dft", "known_error": "On compounds of Pa to Cm in our tests, with or without rVV10, it missed over 50 measured formation enthalpies by 0.07 to 0.08 eV per atom and 147 volumes by 2.2% on average. Its competing phases and elements may have used any of our builds. Put on one zero, their energies agreed within 0.13 meV per atom in nine of ten, but about one magnetic run in fifty ended in another state."}, "notes": ["A learned potential took the relaxation's first steps, and DFT finished it. No distortion of lower symmetry was looked for, except any that an order of spins or orbitals brings, so the crystal may be unstable against one.", "The values with spin–orbit coupling rest on a further run, with no atom moved and the spins started along c. All the others leave it out. With Pa to Cm we haven't tested the coupling's effect on the formation energy against measurement, and it can differ much between functionals and between programs.", "The hull is built from a list of measured and predicted phases of these elements, in the same method. Most of those were relaxed by a learned potential and then loosely by DFT, which in a few left the potential's cell as it was.", "In our tests the cohesive energies of Th to Cm missed by up to 1 eV per atom.", "A label such as Ca1 counts that element's sites, in the structure's order.", "The formation energy is relative to fcc Ca, hcp Mg, α-U and N₂ molecules.", "Our list of phases has no other structure of this formula, so none was compared.", "A partly filled 5f shell has several states in r²SCAN, and a calculation can end in one that is up to 0.1 eV per atom above the lowest, with another gap and another ranking of the magnetic orders. In our tests against measurement, r²SCAN bound U₂N₃ too strongly, by 0.12 to 0.15 eV per atom, though it had UN's formation energy right.", "The moments on uranium are the spins alone, without the orbital moment, which opposes the spin and is usually as large or larger. The real moments on uranium, and their order, may be quite different, or they may vanish.", "Uranium has no stable isotope, so this crystal is radioactive.", "Its gap is called direct or indirect in the zone of the magnetic cell, which is twice as large as the crystal's primitive cell and folds its bands. r²SCAN puts the filled 5f levels of uranium too high and the empty ones too low, so the real gap may be much wider than r²SCAN's.", "With spin–orbit coupling a gap in r²SCAN is usually too narrow, so it needn't be nearer the real one than the gap without.", "r²SCAN can choose the wrong magnetic order, or give one to a crystal that really has none."], "structure": {"cell": {"a": 14.63, "b": 3.508, "c": 6.915, "beta": 104.96}, "sites": [["Ca", "2a", 0, 0, 0], ["Ca", "4i", 0.3392, 0, 0.6638], ["Mg", "2c", 0, 0, 0.5], ["U", "4i", 0.3392, 0, 0.182], ["N", "4i", 0.1619, 0, 0.6028], ["N", "4i", 0.1779, 0, 0.0631], ["N", "4i", 0.4876, 0, 0.2499]], "relaxed_in": "r²SCAN", "before_relaxation": {"source": "a calculated one from the Alexandria database", "space_group": "C2/m", "cell": {"a": 14.678, "b": 3.508, "c": 6.943, "beta": 105.12}, "sites": [["Ca", "2a", 0, 0, 0], ["Ca", "4i", 0.3383, 0, 0.6643], ["Mg", "2c", 0, 0, 0.5], ["U", "4i", 0.3386, 0, 0.1807], ["N", "4i", 0.1621, 0, 0.6043], ["N", "4i", 0.1789, 0, 0.0632], ["N", "4i", 0.4867, 0, 0.2494]]}}, "values": {"formation_energy_eV_per_atom": -1.481, "energy_above_hull_meV_per_atom": 41, "cohesive_energy_eV_per_atom": 5.45, "band_gap_eV": 0.78, "gap_is_direct": false, "least_direct_gap_eV": 0.81, "density_g_per_cm3": 6.82, "volume_Å3_per_atom": 14.29, "magnetic_order": "antiferromagnetic", "kind_of_order_is_decided_in_this_method": true, "net_moment_μB_per_formula_unit": 0.0, "formation_energy_with_spin_orbit_eV_per_atom": -1.506, "band_gap_with_spin_orbit_eV": 0.66, "dimensions_of_bonding": 3, "is_polar": false, "nearest_neighbours_Å": {"U–N": 2.1, "Mg–N": 2.29, "Ca–N": 2.45}, "neighbours": {"Ca1": "6 N (4 at 2.50 and 2 at 2.52 Å) [CaN₆ octahedron, angles 82 to 98°]", "Ca2": "6 N at 2.45 to 2.64 Å [CaN₆ octahedron, angles 81 to 96°]", "Mg": "6 N (2 at 2.29 and 4 at 2.44 Å) [MgN₆ octahedron, angles 84 to 96°]", "U": "6 N at 2.10 to 2.41 Å, 2 Mg at 3.28 Å, 6 Ca at 3.33 to 3.58 Å and 4 U (2 at 3.51 and 2 at 3.58 Å) [UN₆ octahedron, uneven bonds, angles 81 to 99°]", "N1": "1 Mg at 2.29 Å, 2 U at 2.30 Å and 3 Ca (1 at 2.52 and 2 at 2.54 Å)", "N2": "3 U (1 at 2.29 and 2 at 2.41 Å) and 3 Ca (1 at 2.52 and 2 at 2.64 Å)", "N3": "1 U at 2.10 Å, 2 Mg at 2.44 Å and 3 Ca (1 at 2.45 and 2 at 2.50 Å)"}, "shortest_distances_of_other_pairs_Å": {"Ca–Ca": 3.35, "Ca–Mg": 3.36, "Mg–Mg": 3.51}, "lowest_mixture_of_other_formulas": [{"formula": "Ca2UN3", "space_group": "Fddd", "share_of_atoms": 0.75, "formation_energy_eV_per_atom": -1.584, "structure_is_by_analogy": true}, {"formula": "Mg3UN4", "space_group": "I4/mmm", "share_of_atoms": 0.222, "formation_energy_eV_per_atom": -1.314, "structure_is_by_analogy": true}, {"formula": "UN", "space_group": "R-3m", "share_of_atoms": 0.028, "formation_energy_eV_per_atom": -1.516, "structure_is_from": "the Materials Project"}], "energy_above_that_mixture_meV_per_atom": 41}, "notes_on_the_results": {"notes": ["Through its 6 N, Ca1 shares edges with 6 Ca, 2 Mg and 4 U, and corners with 4 Mg and 2 U. Through its 6 N, Ca2 shares edges with 6 Ca, 2 Mg and 4 U, and corners with 1 Mg and 5 U. Through its 6 N, Mg shares edges with 6 Ca, 2 Mg and 4 U, and corners with 6 Ca. Through its 6 N, U shares edges with 6 Ca, 2 Mg and 4 U, and corners with 6 Ca."]}, "run_times": {"relaxation_and_ground_state": ["The learned potential PET-OMat, first guess at the structure, which DFT may not use (12 atoms): 8 s on 4 vCPUs (AMD EPYC).", "r²SCAN single point, 6 runs (12 atoms): from 9 s to 37 s (both of those: 120 k-points, spin-polarised, light settings) on 4 vCPUs, summing to 2.1 min.", "r²SCAN single point, 13 runs (spin-polarised): from 7 s to 24 s (both of those: 24 atoms, 60 k-points, light settings) on 16 vCPUs, summing to 3.2 min.", "r²SCAN relaxation (12 atoms, 135 k-points, spin-polarised, 6 steps): 96 s on 16 vCPUs (Intel Xeon).", "r²SCAN single point with band energies, 3 runs (24 atoms, spin-polarised): from 33 s (36 k-points, bands at 14 k-points) to 98 s (120 k-points, bands at 215 k-points) on 16 vCPUs (Intel Xeon), summing to 3.3 min.", "r²SCAN+SOC single point with band energies, 2 runs (24 atoms, 36 k-points): 40 s (with a search for the band edges over many further k-points) and 72 s (bands at 14 k-points) on 16 vCPUs.", "Together these used 2.8 vCPU-hours."]}}